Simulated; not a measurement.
{"pair": "C–Br", "atomic_numbers": [6, 35], "series": ["Short-range repulsion between C and another atom", "Short-range repulsion between Br and another atom"], "about": "The energy of two neutral atoms as they're pushed together, over that of the separate atoms in the same method. It sets how an ion scatters and slows in plasma etching, sputtering and implantation. Each value is that of the lowest electronic state found with the nuclei at rest. A real collision can be too fast to stay in that state, and can eject electrons, and in a solid the neighbours change the last few eV.", "method": "All-electron calculations in PySCF, spin-unrestricted, with scalar relativity (spin-free X2C), Gaussian nuclei, density fitting and no spin–orbit coupling. The basis is Dyall's uncontracted all-electron triple-zeta one, to which we added even-tempered diffuse functions, and d and f functions in its gaps. It has no counterpoise correction. Of the functionals, r²SCAN is the main one, and only ωB97M-V has a term for dispersion.", "search": "At each distance r²SCAN searched the spins and the numbers of filled σ, π, δ and φ orbitals, in the like double-zeta basis, with real orbitals and the symmetry C2v. It moved one electron at a time, tried the neighbouring distances' configurations and orbitals, and tried opposite spins on the two atoms. The other methods ranked up to twelve of its configurations within 2 eV of its lowest, in that basis. Its own lowest few and each of theirs were then run in the triple-zeta basis, where each method gives its lowest. They all start from r²SCAN's orbitals, so they can miss a state that it puts higher or lacks, as where Hartree–Fock would part the two spins further, or slide into another of the same symmetry. No solution's stability was tested, so one may be a saddle point, and too high. For each free atom, up to eight within 2 eV were run in every method. A d-block atom was also run from every high-spin filling of its s and d orbitals, and of their hybrids. Under about 100 eV, Hartree–Fock then made a like search of its own for the pair, and gives the lower of its two results. MP2 and CCSD(T) weren't run on that search's states.", "correlated_methods": "CCSD(T) is unrestricted MP2 in the triple-zeta basis, plus the difference between CCSD(T) and MP2 in the double-zeta one, without its highest empty orbitals. For the pair it's the lowest over the configurations that are lowest in r²SCAN, ωB97M-V or MP2. A run with an amplitude over 0.6 has broken down, and isn't counted, for the pair or for an atom. CCSD(T) also needs the same Hartree–Fock determinant in both bases. So under 100 eV it isn't given where a jump in the difference between their MP2 correlation energies suggests otherwise, as at about 0.2% of points. MP2 and CCSD(T) correlate the outer 31 of the 41 electrons, and are given only at distances where a gap still lies between those and the rest. In MP2 tests of four heavy pairs that freeze shallow shells, that raised the repulsion by up to 4% at 20 to 110 eV, and by up to 16% at a few eV.", "formulas": "ZBL, Kr–C and Molière aren't calculations of this pair. They're the general screened Coulomb formulas that simulators of sputtering and implantation use, with the last two on Firsov's screening length, as in SDTrimSP's manual (Mutzke et al., report IPP 2019-02).", "numerical_checks": "A sample of 89 pairs was searched again, about twice as widely. Atoms with open d shells are the hardest to search, and there is one such atom in 39 of those pairs, and two in 14. Of the sample's 1845 distances, the second search was over 0.05 eV lower at 5 (at worst by 0.08 eV, for Mg–La at 2.2 Å, or 4% of its energy of 2.11 eV), and the first at 4 (at worst by 0.12 eV, for Br–Zr at 2 Å, or 7.1% of its energy of -1.67 eV). At 24 test geometries of 12 pairs, a much finer grid, exact integrals on the same density, and dropping fewer nearly dependent functions each moved r²SCAN's repulsion by at most 0.004 eV, and at most 0.7%.", "lab_check": "This sort of pair hasn't been checked against measurements, which we have only for pairs of noble gases. Pairs of noble gases missed our check against 26 curves of 14 pairs, which were fitted to the scattering of fast beams between 1954 and 1974, and mostly come from one review (Leonas, Sov. Phys. Usp. 15, 266 (1973)). At the middles of those curves, from 0.4 to 78 eV, r²SCAN's closest approach is off by a mean 5.4% (the mark was 5%, the signed mean is +3.7% and the worst 13%), CCSD(T)'s by 5.4% and the ZBL formula's by 9.7%. In its changes between pairs, of a mean 0.61 Å, r²SCAN is off by 21% (the mark was a third), with the right sign in 219 of the 222 over 0.1 Å.", "free_atoms_in_r²SCAN": {"C": {"spin": 2, "highest_filled_level_eV": -6.57}, "Br": {"spin": 1, "highest_filled_level_eV": -7.75}}, "energies_eV": [{"distance_Å": 0.125, "r²SCAN": 9935.9, "LDA": 9928.0, "PBE0": 9934.7, "ωB97M-V": 9937.1, "Hartree–Fock": 9940.1, "MP2": 9936.5, "CCSD(T)": 9936.8, "ZBL": 10023.1, "Kr–C": 10078.3, "Molière": 9647.8}, {"distance_Å": 0.15, "r²SCAN": 7158.0, "LDA": 7150.9, "PBE0": 7156.9, "ωB97M-V": 7158.9, "Hartree–Fock": 7161.1, "MP2": 7157.8, "CCSD(T)": 7158.0, "ZBL": 7283.4, "Kr–C": 7328.5, "Molière": 7026.5}, {"distance_Å": 0.2, "r²SCAN": 4099.8, "LDA": 4093.4, "PBE0": 4098.9, "ωB97M-V": 4100.6, "Hartree–Fock": 4102.2, "MP2": 4099.0, "CCSD(T)": 4099.3, "ZBL": 4225.2, "Kr–C": 4280.9, "Molière": 4129.0}, {"distance_Å": 0.25, "r²SCAN": 2612.9, "LDA": 2606.2, "PBE0": 2612.2, "ωB97M-V": 2613.9, "Hartree–Fock": 2616.4, "MP2": 2612.8, "CCSD(T)": 2613.1, "ZBL": 2659.7, "Kr–C": 2726.0, "Molière": 2664.1}, {"distance_Å": 0.3, "r²SCAN": 1789.8, "LDA": 1783.1, "PBE0": 1790.0, "ωB97M-V": 1791.7, "Hartree–Fock": 1797.3, "MP2": 1791.8, "CCSD(T)": 1792.6, "ZBL": 1768.4, "Kr–C": 1835.5, "Molière": 1832.2}, {"distance_Å": 0.35, "r²SCAN": 1244.4, "LDA": 1238.8, "PBE0": 1244.4, "ωB97M-V": 1245.8, "Hartree–Fock": 1250.0, "MP2": 1245.7, "CCSD(T)": 1246.4, "ZBL": 1224.0, "Kr–C": 1285.3, "Molière": 1318.9}, {"distance_Å": 0.4, "r²SCAN": 875.0, "LDA": 870.5, "PBE0": 875.0, "ωB97M-V": 876.2, "Hartree–Fock": 879.0, "MP2": 875.5, "CCSD(T)": 876.2, "ZBL": 874.2, "Kr–C": 926.9, "Molière": 981.8}, {"distance_Å": 0.45, "r²SCAN": 629.1, "LDA": 625.3, "PBE0": 629.2, "ωB97M-V": 630.2, "Hartree–Fock": 632.5, "MP2": 629.3, "CCSD(T)": 630.0, "ZBL": 640.4, "Kr–C": 684.1, "Molière": 749.3}, {"distance_Å": 0.5, "r²SCAN": 463.2, "LDA": 459.7, "PBE0": 463.3, "ωB97M-V": 464.2, "Hartree–Fock": 466.4, "MP2": 463.4, "CCSD(T)": 464.0, "ZBL": 479.1, "Kr–C": 514.6, "Molière": 582.8}, {"distance_Å": 0.6, "r²SCAN": 267.9, "LDA": 264.8, "PBE0": 268.0, "ωB97M-V": 268.8, "Hartree–Fock": 271.2, "MP2": 268.1, "CCSD(T)": 268.8, "ZBL": 281.9, "Kr–C": 304.9, "Molière": 367.1}, {"distance_Å": 0.7, "r²SCAN": 165.2, "LDA": 162.6, "PBE0": 165.3, "ωB97M-V": 166.0, "Hartree–Fock": 168.5, "MP2": 165.4, "CCSD(T)": 166.1, "ZBL": 174.6, "Kr–C": 189.5, "Molière": 239.9}, {"distance_Å": 0.8, "r²SCAN": 103.7, "LDA": 100.9, "PBE0": 103.6, "ωB97M-V": 104.0, "Hartree–Fock": 107.2, "MP2": 103.4, "CCSD(T)": 104.1, "ZBL": 112.3, "Kr–C": 122.3, "Molière": 160.7}, {"distance_Å": 0.9, "r²SCAN": 63.24, "LDA": 60.77, "PBE0": 63.08, "ωB97M-V": 63.39, "Hartree–Fock": 66.49, "MP2": 62.89, "CCSD(T)": 63.6, "ZBL": 74.45, "Kr–C": 81.34, "Molière": 109.5}, {"distance_Å": 1.0, "r²SCAN": 37.02, "LDA": 34.88, "PBE0": 36.89, "ωB97M-V": 37.13, "Hartree–Fock": 39.99, "MP2": 36.71, "CCSD(T)": 37.35, "ZBL": 50.52, "Kr–C": 55.36, "Molière": 75.66}, {"distance_Å": 1.1, "r²SCAN": 20.45, "LDA": 18.59, "PBE0": 20.34, "ωB97M-V": 20.55, "Hartree–Fock": 23.19, "MP2": 20.19, "CCSD(T)": 20.76, "ZBL": 34.96, "Kr–C": 38.39, "Molière": 52.81}, {"distance_Å": 1.2, "r²SCAN": 10.19, "LDA": 8.562, "PBE0": 10.11, "ωB97M-V": 10.29, "Hartree–Fock": 12.76, "MP2": 9.999, "CCSD(T)": 10.5, "ZBL": 24.6, "Kr–C": 27.02, "Molière": 37.18}, {"distance_Å": 1.3, "r²SCAN": 3.957, "LDA": 2.508, "PBE0": 3.899, "ωB97M-V": 4.078, "Hartree–Fock": 6.396, "MP2": 3.837, "CCSD(T)": 4.259, "ZBL": 17.56, "Kr–C": 19.25, "Molière": 26.36}, {"distance_Å": 1.4, "r²SCAN": 0.255, "LDA": -1.058, "PBE0": 0.215, "ωB97M-V": 0.399, "Hartree–Fock": 2.592, "MP2": 0.208, "CCSD(T)": 0.558, "ZBL": 12.71, "Kr–C": 13.85, "Molière": 18.8}, {"distance_Å": 1.5, "r²SCAN": -1.875, "LDA": -3.083, "PBE0": -1.896, "ωB97M-V": -1.701, "Hartree–Fock": 0.386, "MP2": -1.842, "CCSD(T)": -1.564, "ZBL": 9.31, "Kr–C": 10.04, "Molière": 13.47}, {"distance_Å": 1.6, "r²SCAN": -3.029, "LDA": -4.156, "PBE0": -3.031, "ωB97M-V": -2.824, "Hartree–Fock": -0.824, "MP2": -2.919, "CCSD(T)": -2.706, "ZBL": 6.898, "Kr–C": 7.331, "Molière": 9.703}], "closest_approach": {"about": "The turning point of a head-on collision with that energy in the centre-of-mass frame, by interpolating each method's energies.", "values": [{"energy_eV": 1, "distance_Å": {"r²SCAN": 1.375, "LDA": 1.336, "PBE0": 1.374, "ωB97M-V": 1.379, "Hartree–Fock": 1.466, "MP2": 1.373, "CCSD(T)": 1.385, "ZBL": 2.338, "Kr–C": 2.267, "Molière": 2.32}, "formulas'_errors_in_%_of_r²SCAN's_distance": {"ZBL": 70.0, "Kr–C": 64.9, "Molière": 68.8}, "of_the_methods_but_Hartree–Fock": {"spread_in_%_of_r²SCAN's_distance": 3.5, "against_ZBL": "all stop the atoms closer together"}}, {"energy_eV": 3, "distance_Å": {"r²SCAN": 1.321, "LDA": 1.29, "PBE0": 1.32, "ωB97M-V": 1.324, "Hartree–Fock": 1.386, "MP2": 1.319, "CCSD(T)": 1.328, "ZBL": 1.898, "Kr–C": 1.893, "Molière": 1.967}, "formulas'_errors_in_%_of_r²SCAN's_distance": {"ZBL": 43.6, "Kr–C": 43.3, "Molière": 48.8}, "of_the_methods_but_Hartree–Fock": {"spread_in_%_of_r²SCAN's_distance": 2.9, "against_ZBL": "all stop the atoms closer together"}}, {"energy_eV": 10, "distance_Å": {"r²SCAN": 1.202, "LDA": 1.182, "PBE0": 1.201, "ωB97M-V": 1.204, "Hartree–Fock": 1.237, "MP2": 1.2, "CCSD(T)": 1.206, "ZBL": 1.477, "Kr–C": 1.501, "Molière": 1.591}, "formulas'_errors_in_%_of_r²SCAN's_distance": {"ZBL": 22.8, "Kr–C": 24.9, "Molière": 32.3}, "of_the_methods_but_Hartree–Fock": {"spread_in_%_of_r²SCAN's_distance": 2.0, "against_ZBL": "all stop the atoms closer together"}}, {"energy_eV": 30, "distance_Å": {"r²SCAN": 1.037, "LDA": 1.025, "PBE0": 1.036, "ωB97M-V": 1.037, "Hartree–Fock": 1.054, "MP2": 1.035, "CCSD(T)": 1.039, "ZBL": 1.143, "Kr–C": 1.17, "Molière": 1.262}, "formulas'_errors_in_%_of_r²SCAN's_distance": {"ZBL": 10.2, "Kr–C": 12.8, "Molière": 21.7}, "of_the_methods_but_Hartree–Fock": {"spread_in_%_of_r²SCAN's_distance": 1.3, "against_ZBL": "all stop the atoms closer together"}}, {"energy_eV": 100, "distance_Å": {"r²SCAN": 0.808, "LDA": 0.802, "PBE0": 0.807, "ωB97M-V": 0.808, "Hartree–Fock": 0.815, "MP2": 0.807, "CCSD(T)": 0.808, "ZBL": 0.828, "Kr–C": 0.849, "Molière": 0.924}, "formulas'_errors_in_%_of_r²SCAN's_distance": {"ZBL": 2.5, "Kr–C": 5.1, "Molière": 14.5}, "of_the_methods_but_Hartree–Fock": {"spread_in_%_of_r²SCAN's_distance": 0.8, "against_ZBL": "all stop the atoms closer together"}}, {"energy_eV": 300, "distance_Å": {"r²SCAN": 0.578, "LDA": 0.576, "PBE0": 0.578, "ωB97M-V": 0.579, "Hartree–Fock": 0.58, "MP2": 0.578, "CCSD(T)": 0.579, "ZBL": 0.588, "Kr–C": 0.603, "Molière": 0.647}, "formulas'_errors_in_%_of_r²SCAN's_distance": {"ZBL": 1.6, "Kr–C": 4.3, "Molière": 11.8}, "of_the_methods_but_Hartree–Fock": {"spread_in_%_of_r²SCAN's_distance": 0.4, "against_ZBL": "all stop the atoms closer together"}}, {"energy_eV": 1000, "distance_Å": {"r²SCAN": 0.3807, "LDA": 0.38, "PBE0": 0.3807, "ωB97M-V": 0.3809, "Hartree–Fock": 0.3814, "MP2": 0.3808, "CCSD(T)": 0.3809, "ZBL": 0.3795, "Kr–C": 0.388, "Molière": 0.3967}, "formulas'_errors_in_%_of_r²SCAN's_distance": {"ZBL": -0.3, "Kr–C": 1.9, "Molière": 4.2}, "of_the_methods_but_Hartree–Fock": {"spread_in_%_of_r²SCAN's_distance": 0.2, "against_ZBL": "all stop the atoms farther apart"}}, {"energy_eV": 3000, "distance_Å": {"r²SCAN": 0.2336, "LDA": 0.2334, "PBE0": 0.2336, "ωB97M-V": 0.2337, "Hartree–Fock": 0.2337, "MP2": 0.2336, "CCSD(T)": 0.2336, "ZBL": 0.2363, "Kr–C": 0.2388, "Molière": 0.2356}, "formulas'_errors_in_%_of_r²SCAN's_distance": {"ZBL": 1.1, "Kr–C": 2.2, "Molière": 0.8}, "of_the_methods_but_Hartree–Fock": {"spread_in_%_of_r²SCAN's_distance": 0.1, "against_ZBL": "all stop the atoms closer together"}}]}, "momentum_transfer_cross_section": {"about": "The classical scattering integral of 1 − cos θ over the impact area, at that energy in the centre-of-mass frame, by our own quadrature. A calculated curve counts only where it's positive, so the pair's attraction is left out. The nuclear stopping is the energy that the moving atom loses to one at rest, integrated over the impact area, and so is that area times half its loss in a head-on collision. It's for the elements' mean masses, and leaves out electronic stopping.", "values": [{"energy_eV": 100, "area_Å²": {"r²SCAN": 2.46, "LDA": 2.43, "PBE0": 2.46, "ωB97M-V": 2.47, "Hartree–Fock": 2.51, "MP2": 2.46, "CCSD(T)": 2.47, "ZBL": 2.65, "Kr–C": 2.79, "Molière": 3.3}, "formulas'_errors_in_%_of_r²SCAN's_area": {"ZBL": 7.6, "Kr–C": 13.2, "Molière": 34.0}, "nuclear_stopping": {"C on Br": {"energy_in_the_laboratory_eV": 115, "eV_Å²": {"r²SCAN": 64.4, "ZBL": 69.3}}, "Br on C": {"energy_in_the_laboratory_eV": 765, "eV_Å²": {"r²SCAN": 429.0, "ZBL": 461.0}}}}, {"energy_eV": 300, "area_Å²": {"r²SCAN": 1.37, "LDA": 1.35, "PBE0": 1.37, "ωB97M-V": 1.37, "Hartree–Fock": 1.38, "MP2": 1.37, "CCSD(T)": 1.37, "ZBL": 1.39, "Kr–C": 1.47, "Molière": 1.73}, "formulas'_errors_in_%_of_r²SCAN's_area": {"ZBL": 2.0, "Kr–C": 7.5, "Molière": 26.3}, "nuclear_stopping": {"C on Br": {"energy_in_the_laboratory_eV": 345, "eV_Å²": {"r²SCAN": 107.0, "ZBL": 109.0}}, "Br on C": {"energy_in_the_laboratory_eV": 2296, "eV_Å²": {"r²SCAN": 713.0, "ZBL": 727.0}}}}, {"energy_eV": 1000, "area_Å²": {"r²SCAN": 0.612, "LDA": 0.609, "PBE0": 0.612, "ωB97M-V": 0.613, "Hartree–Fock": 0.614, "MP2": 0.612, "CCSD(T)": 0.613, "ZBL": 0.616, "Kr–C": 0.647, "Molière": 0.71}, "formulas'_errors_in_%_of_r²SCAN's_area": {"ZBL": 0.6, "Kr–C": 5.8, "Molière": 16.0}, "nuclear_stopping": {"C on Br": {"energy_in_the_laboratory_eV": 1150, "eV_Å²": {"r²SCAN": 160.0, "ZBL": 161.0}}, "Br on C": {"energy_in_the_laboratory_eV": 7653, "eV_Å²": {"r²SCAN": 1060.0, "ZBL": 1070.0}}}}, {"energy_eV": 3000, "area_Å²": {"r²SCAN": 0.258, "LDA": 0.258, "PBE0": 0.258, "ωB97M-V": 0.259, "Hartree–Fock": 0.259, "MP2": 0.259, "CCSD(T)": 0.259, "ZBL": 0.258, "Kr–C": 0.266, "Molière": 0.269}, "formulas'_errors_in_%_of_r²SCAN's_area": {"ZBL": -0.3, "Kr–C": 3.1, "Molière": 4.2}, "nuclear_stopping": {"C on Br": {"energy_in_the_laboratory_eV": 3451, "eV_Å²": {"r²SCAN": 203.0, "ZBL": 202.0}}, "Br on C": {"energy_in_the_laboratory_eV": 22958, "eV_Å²": {"r²SCAN": 1350.0, "ZBL": 1340.0}}}}]}, "electronic_states": {"about": "In r²SCAN. The screening is the energy as a share of the bare nuclei's repulsion. The spin is the excess of electrons with one spin over those with the other, or 2S. Where S² is well over S(S + 1), the determinant mixes several spin states, and its spin needn't be the true ground state's. Other methods' spins are given where their lowest configuration's differs. A dipole is positive if the second atom's end is. The next configuration's energy is over the lowest's, and is given only where one that was run lies within 1 eV. It has to differ in its numbers of σ, π, δ or φ electrons, or of doubly filled orbitals.", "values": [{"distance_Å": 0.125, "screening": 0.411, "electrons": "19 σ, 18 π, 4 δ", "spin": 3, "S²": 3.75, "highest_filled_level_eV": -3.34, "dipole_D": 0.73, "starts_tried": 17}, {"distance_Å": 0.15, "screening": 0.355, "electrons": "19 σ, 18 π, 4 δ", "spin": 3, "S²": 3.75, "highest_filled_level_eV": -3.29, "dipole_D": 0.5, "starts_tried": 18}, {"distance_Å": 0.2, "screening": 0.271, "electrons": "19 σ, 18 π, 4 δ", "spin": 3, "S²": 3.76, "highest_filled_level_eV": -3.22, "dipole_D": 0.19, "next_configuration_eV": 0.81, "starts_tried": 18}, {"distance_Å": 0.25, "screening": 0.216, "electrons": "19 σ, 18 π, 4 δ", "spin": 3, "S²": 3.76, "highest_filled_level_eV": -3.22, "dipole_D": 0.08, "next_configuration_eV": 0.59, "starts_tried": 16}, {"distance_Å": 0.3, "screening": 0.178, "electrons": "19 σ, 18 π, 4 δ", "spin": 3, "S²": 3.76, "highest_filled_level_eV": -3.0, "dipole_D": -0.81, "next_configuration_eV": 0.68, "starts_tried": 16}, {"distance_Å": 0.35, "screening": 0.144, "electrons": "19 σ, 18 π, 4 δ", "spin": 3, "S²": 3.75, "highest_filled_level_eV": -3.26, "dipole_D": -0.07, "next_configuration_eV": 0.49, "starts_tried": 16}, {"distance_Å": 0.4, "screening": 0.116, "electrons": "19 σ, 18 π, 4 δ", "spin": 3, "S²": 3.75, "highest_filled_level_eV": -3.3, "dipole_D": 0.13, "next_configuration_eV": 0.78, "starts_tried": 16}, {"distance_Å": 0.45, "screening": 0.0936, "electrons": "19 σ, 18 π, 4 δ", "spin": 3, "S²": 3.75, "highest_filled_level_eV": -3.15, "dipole_D": -0.18, "starts_tried": 15}, {"distance_Å": 0.5, "screening": 0.0766, "electrons": "19 σ, 18 π, 4 δ", "spin": 3, "S²": 3.75, "highest_filled_level_eV": -2.99, "dipole_D": -0.79, "next_configuration_eV": 0.79, "starts_tried": 16}, {"distance_Å": 0.6, "screening": 0.0531, "electrons": "19 σ, 18 π, 4 δ", "spin": 3, "S²": 3.75, "highest_filled_level_eV": -3.1, "dipole_D": -1.54, "next_configuration_eV": 0.98, "starts_tried": 15}, {"distance_Å": 0.7, "screening": 0.0382, "electrons": "19 σ, 18 π, 4 δ", "spin": 3, "S²": 3.76, "highest_filled_level_eV": -3.48, "dipole_D": -1.58, "next_configuration_eV": 0.95, "starts_tried": 12}, {"distance_Å": 0.8, "screening": 0.0274, "electrons": "20 σ, 17 π, 4 δ", "spin": 1, "S²": 0.76, "highest_filled_level_eV": -3.39, "dipole_D": 1.5, "next_configuration_eV": 0.61, "starts_tried": 12}, {"distance_Å": 0.9, "screening": 0.0188, "electrons": "20 σ, 17 π, 4 δ", "spin": 1, "S²": 0.75, "highest_filled_level_eV": -3.19, "dipole_D": 2.2, "starts_tried": 9}, {"distance_Å": 1.0, "screening": 0.0122, "electrons": "20 σ, 17 π, 4 δ", "spin": 1, "S²": 0.75, "highest_filled_level_eV": -3.21, "dipole_D": 2.66, "starts_tried": 9}, {"distance_Å": 1.1, "screening": 0.00744, "electrons": "20 σ, 17 π, 4 δ", "spin": 1, "S²": 0.76, "highest_filled_level_eV": -3.34, "dipole_D": 2.99, "starts_tried": 9}, {"distance_Å": 1.2, "screening": 0.00404, "electrons": "20 σ, 17 π, 4 δ", "spin": 1, "S²": 0.76, "highest_filled_level_eV": -3.54, "dipole_D": 3.19, "starts_tried": 9}, {"distance_Å": 1.3, "screening": 0.0017, "electrons": "20 σ, 17 π, 4 δ", "spin": 1, "S²": 0.76, "highest_filled_level_eV": -3.78, "dipole_D": 3.23, "starts_tried": 8}, {"distance_Å": 1.4, "screening": 0.000118, "electrons": "20 σ, 17 π, 4 δ", "spin": 1, "S²": 0.76, "highest_filled_level_eV": -4.06, "dipole_D": 3.11, "starts_tried": 7}, {"distance_Å": 1.5, "screening": -0.00093, "electrons": "20 σ, 17 π, 4 δ", "spin": 1, "S²": 0.76, "highest_filled_level_eV": -4.37, "dipole_D": 2.87, "starts_tried": 7}, {"distance_Å": 1.6, "screening": -0.0016, "electrons": "20 σ, 17 π, 4 δ", "spin": 1, "S²": 0.76, "highest_filled_level_eV": -4.7, "dipole_D": 2.52, "starts_tried": 7}]}, "convergence_with_the_basis": [{"distance_Å": 0.25, "r²SCAN_eV": {"double_zeta": 2628.5, "triple_zeta": 2612.9, "quadruple_zeta": 2612.0}, "triple_over_quadruple_in_%": 0.0}, {"distance_Å": 0.6, "r²SCAN_eV": {"double_zeta": 270.1, "triple_zeta": 267.9, "quadruple_zeta": 267.6}, "triple_over_quadruple_in_%": 0.1}, {"distance_Å": 1.0, "r²SCAN_eV": {"double_zeta": 37.63, "triple_zeta": 37.02, "quadruple_zeta": 36.94}, "triple_over_quadruple_in_%": 0.2}, {"distance_Å": 1.3, "r²SCAN_eV": {"double_zeta": 4.195, "triple_zeta": 3.957, "quadruple_zeta": 3.933}, "triple_over_quadruple_in_%": 0.6}], "against_VASP": {"about": "How close VASP's PAW files can come. These are other runs than those above: r²SCAN without spin and with Fermi smearing of 0.3 eV, for the pair and its atoms, so that both codes treat spin and occupations alike. The values are free energies. VASP had its PBE-made files, a cubic box of 11 Å and the stated cutoff. Its error is against PySCF with all electrons, and includes those of its frozen cores, its overlapping spheres, its cutoff and its box, and that of PySCF's basis. The box's reached 3.5% in tests with Cs, at 3 eV. VASP's error is given as a percentage only where the all-electron repulsion is over 3 eV. A null is a run that didn't converge or finish, as VASP's may not where its spheres overlap far.", "values": [{"distance_Å": 0.7, "all_electrons_eV": 164.9, "VASP_eV": {"C and Br at 400 eV": 151.2, "C_h_GW and Br_GW at 900 eV": 148.8}, "error_in_%": {"C and Br at 400 eV": -8.3, "C_h_GW and Br_GW at 900 eV": -9.8}}, {"distance_Å": 0.8, "all_electrons_eV": 102.8, "VASP_eV": {"C and Br at 400 eV": 97.16, "C_h_GW and Br_GW at 900 eV": 96.59}, "error_in_%": {"C and Br at 400 eV": -5.5, "C_h_GW and Br_GW at 900 eV": -6.0}}, {"distance_Å": 0.9, "all_electrons_eV": 62.31, "VASP_eV": {"C and Br at 400 eV": 60.19, "C_h_GW and Br_GW at 900 eV": 60.31}, "error_in_%": {"C and Br at 400 eV": -3.4, "C_h_GW and Br_GW at 900 eV": -3.2}}, {"distance_Å": 1.0, "all_electrons_eV": 36.09, "VASP_eV": {"C and Br at 400 eV": 35.43, "C_h_GW and Br_GW at 900 eV": 35.51}, "error_in_%": {"C and Br at 400 eV": -1.8, "C_h_GW and Br_GW at 900 eV": -1.6}}, {"distance_Å": 1.1, "all_electrons_eV": 19.51, "VASP_eV": {"C and Br at 400 eV": 19.32, "C_h_GW and Br_GW at 900 eV": 19.28}, "error_in_%": {"C and Br at 400 eV": -0.9, "C_h_GW and Br_GW at 900 eV": -1.1}}, {"distance_Å": 1.2, "all_electrons_eV": 9.259, "VASP_eV": {"C and Br at 400 eV": 9.204, "C_h_GW and Br_GW at 900 eV": 9.145}, "error_in_%": {"C and Br at 400 eV": -0.6, "C_h_GW and Br_GW at 900 eV": -1.2}}, {"distance_Å": 1.3, "all_electrons_eV": 3.049, "VASP_eV": {"C and Br at 400 eV": 3.043, "C_h_GW and Br_GW at 900 eV": 2.992}, "error_in_%": {"C and Br at 400 eV": -0.2, "C_h_GW and Br_GW at 900 eV": -1.9}}, {"distance_Å": 1.4, "all_electrons_eV": -0.622, "VASP_eV": {"C and Br at 400 eV": -0.605, "C_h_GW and Br_GW at 900 eV": -0.654}}, {"distance_Å": 1.5, "all_electrons_eV": -2.714, "VASP_eV": {"C and Br at 400 eV": -2.694, "C_h_GW and Br_GW at 900 eV": -2.736}}, {"distance_Å": 1.6, "all_electrons_eV": -3.827, "VASP_eV": {"C and Br at 400 eV": -3.817, "C_h_GW and Br_GW at 900 eV": -3.846}}, {"distance_Å": 1.8, "all_electrons_eV": -4.474, "VASP_eV": {"C and Br at 400 eV": -4.48, "C_h_GW and Br_GW at 900 eV": -4.489}}]}, "run_times": ["a free atom's levels in PySCF, in r²SCAN and then Hartree–Fock, to choose its frozen core, 2 runs (1 atoms): 2 to 5 s each on 16 vCPUs (AMD EPYC).", "all-electron runs of a free atom in PySCF: a search of its configurations in r²SCAN, and then LDA, PBE0, ωB97M-V, Hartree–Fock, MP2 and CCSD(T), 2 runs (1 atoms): 6 to 24 s each on 16 vCPUs (AMD EPYC).", "all-electron runs of the pair at each distance in PySCF: a search of its configurations in r²SCAN, and then LDA, PBE0, ωB97M-V, Hartree–Fock, MP2 and CCSD(T) (2 atoms): 1,148 s on 16 vCPUs (AMD EPYC).", "a search of the pair's configurations, in all-electron Hartree–Fock in PySCF (2 atoms): 86 s on 16 vCPUs (AMD EPYC).", "all-electron r²SCAN single points without spin in PySCF, of the pair and its atoms (2 atoms): 28 s on 16 vCPUs (AMD EPYC)."]}